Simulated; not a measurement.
{"formula": "Nb2VTe4Se2", "space_group": "P3m1", "property": "magnetic moments under pressure", "method": {"name": "r²SCAN+rVV10, from cells of slightly less and more volume with the shape and atoms relaxed, at 0 K", "program": "dft", "known_error": "In our tests of r²SCAN on three strongly magnetic metals, the net moment's fall with pressure was within 12% of the measured one in two of them, but three times too small in YFe₂, and in 29 crystals whose d ln m/d ln V was 1 or more, another meta-GGA found no magnetic order in half, and typically differed by a factor of two in the rest."}, "notes": ["Its molecules, chains or layers are only weakly bound to one another, so the modulus, and any slope per GPa, is rough.", "The values leave out spin–orbit coupling.", "The remaining notes are on the crystal's structure and ground state.", "Without a U, r²SCAN+rVV10 can turn an insulating sulfide or selenide with moments into a metal, as r²SCAN did GaV₄S₈ in our tests, though most such metals had no gap in HSE06 either.", "r²SCAN+rVV10 can give a metal moments that are too large, or that the real one lacks, and can choose the wrong order."], "caution": "Some of these results are doubtful; see the notes after them.", "values": {"log_moment_slope_with_log_volume": 1.09, "hydrostatic_bulk_modulus_GPa": 30.6}, "structure": {"cell": {"a": 3.597, "c": 20.79}, "sites": [["Nb", "1a", 0, 0, 0], ["Nb", "1b", "1/3", "2/3", 0.3426], ["V", "1a", 0, 0, 0.6577], ["Te", "1a", 0, 0, 0.2528], ["Te", "1a", 0, 0, 0.4321], ["Te", "1b", "1/3", "2/3", 0.0898], ["Te", "1b", "1/3", "2/3", 0.9106], ["Se", "1b", "1/3", "2/3", 0.585], ["Se", "1b", "1/3", "2/3", 0.7302]], "relaxed_in": "r²SCAN+rVV10", "starting_structure": "a calculated one from the Alexandria database"}, "ground_state": {"method": "r²SCAN+rVV10", "program": "dft", "energy_above_hull_meV_per_atom": 141, "magnetic_order": "ferromagnetic", "kind_of_order_is_decided_in_this_method": false}, "notes_on_the_results": {"notes": ["With 2% less and more volume (steps of 0.02 in ln V), and the shape and atoms relaxed, in the same magnetic order, the pressure changes by +0.69 and −0.54 GPa, which is a bulk modulus of 30.6 GPa. Each 1% of volume changes a by 0.16% and c by 0.69%.", "The integral of the spin density's size, which is 0.44 μB per atom, changes by −2.21% when squeezed and by +2.14% when stretched, so d ln m/d ln V is 1.09. The net moment changes by −0.016 and +0.012 μB per formula unit.", "Its elastic constants didn't settle whether the structure is mechanically stable, and these results are for it with its symmetry kept.", "The remaining notes are on the crystal's structure and ground state.", "The magnetic order is undecided, since the lowest states are too close to rank with confidence."]}, "run_times": {"this_property": ["r²SCAN+rVV10 relaxation in a fixed cell, 7 runs (9 atoms, 441 k-points, spin-polarised): from 43 s (4 steps) to 2.5 min (3 steps) on 16 vCPUs (Intel Xeon), summing to 9.2 min."]}}